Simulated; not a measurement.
{"material": "amorphous Sc₀.₉Ca₀.₁O₁.₄₅ on 4H-SiC", "family": "amorphous insulators on GaN and silicon carbide", "design": {"channel": "4H-SiC", "host": "Sc", "guest": "Ca", "share": 0.1, "nitrogen": 0}, "what": "one cell of amorphous Sc₀.₉Ca₀.₁O₁.₄₅", "formula": "Ca4Sc40O64", "method": "Quenched from the melt with the learned potential PET-MAD, which also gave the vibrations, and relaxed with its cell in r²SCAN (our DFT code). The gap with vibrations is from one snapshot, so its difference from the gap at rest is noisy. A gap is at Γ. It passes over one filled level for every 20 anions, and up to as many empty ones that are spread over fewer than ten atoms. Our DFT code is version 0.2.0, and VASP is version 6.6.1, in our patched build r10. PET-MAD gives forces in two ways, as the gradient of its energy and by a quicker direct prediction, which needn't agree with it. This cell was quenched with the gradient, and the glasses in the method's own check against measurements with the direct forces. The optical permittivity is from r²SCAN in VASP.", "check_against_measurements": {"summary": "Barriers for holes were compared with 18 photoemission values from three groups, mostly of simple oxides on GaN. A change of insulator within one group's values was 0.63 eV off, against 1.03 eV for predicting no change, but among the metal oxides alone it was hardly better than predicting no change. Barriers for electrons failed the same check (1.6 eV off, no better than no change), and oxynitrides, the interface's own dipole and the other properties are unchecked.", "properties": {"barrier for holes": {"bar": "missed, with an error in a change of 0.63 eV, where 0.5 was allowed and predicting no change gives 1.03", "least_change_taken_as_resolved": "0.65 eV"}}, "failed": {"barrier for electrons": "an error in a change of 1.63 eV, against a bar of 0.50 and 1.60 for predicting no change"}}, "known_limit": "Against 12 measured cases on GaN and SiC, ten of this method's conduction edges were within about 0.8 eV, as often high as low. MgO's was about 3 eV too low, and that of an oxide of Al and Ti 1.5 eV too high. So a change in the barrier for electrons between insulators was no better than predicting none.", "caveats": ["By our own rule, a cell is partly crystallised if its cations' strongest Bragg peak is over half a perfect crystal's. Glassy ones have 0.15 to 0.4 of it, and some lie between.", "The hybrid's gaps of these glasses can miss those of real films by about 2 eV either way. Silica's is 9.9 eV against a measured 8.9 (Afanas'ev and Stesmans, 2000), and MgO's barriers on GaN are 2.3 eV for holes and 0.1 for electrons, against a measured 1.2 and 2.8 (Supardan and colleagues, 2019)."], "quench_ps": 13.8, "partly_crystallised": false, "density_g_cm3": 3.611, "optical_permittivity_zz": 4.072, "gap_ev": {"r2scan": 4.282, "hse06": 5.471, "dielectric_dependent_pbe0": 6.187, "dielectric_dependent_pbe0_with_vibrations": 5.938}, "cations": {"Ca": {"anions_around": 7.0, "median_bond_angstrom": 2.467}, "Sc": {"anions_around": 5.65, "median_bond_angstrom": 2.097}}, "largest_force_left_ev_angstrom": 0.047, "structure_from_learned_potential": {"lattice_angstrom": [[11.125, 0.0, 0.0], [0.0, 11.125, 0.0], [0.0, 0.0, 11.125]], "sites_fractional": [["O", 0.4417, 0.7664, 0.0295], ["O", 0.6926, 0.0877, 0.688], ["Ca", 0.1635, 0.6798, 0.8682], ["O", 0.4448, 0.2779, 0.872], ["O", 0.1726, 0.6394, 0.4747], ["Sc", 0.1237, 0.4011, 0.0306], ["O", 0.8092, 0.9879, 0.3917], ["Sc", 0.3451, 0.6685, 0.4054], ["O", 0.351, 0.0875, 0.4245], ["Sc", 0.8492, 0.8688, 0.057], ["O", 0.6329, 0.138, 0.2938], ["Sc", 0.3454, 0.18, 0.982], ["O", 0.8237, 0.9622, 0.8929], ["Sc", 0.8145, 0.5057, 0.4648], ["O", 0.2103, 0.0237, 0.1834], ["Sc", 0.7671, 0.9723, 0.5684], ["O", 0.8886, 0.6835, 0.4677], ["Sc", 0.6516, 0.4865, 0.7526], ["Sc", 0.4567, 0.1587, 0.2837], ["O", 0.985, 0.272, 0.0636], ["O", 0.9251, 0.2243, 0.7972], ["O", 0.0912, 0.1205, 0.3918], ["Sc", 0.4303, 0.6698, 0.7102], ["Sc", 0.6714, 0.9381, 0.8057], ["Sc", 0.6163, 0.0845, 0.0774], ["Sc", 0.8753, 0.814, 0.3398], ["O", 0.696, 0.7736, 0.3225], ["O", 0.4728, 0.2068, 0.1054], ["Sc", 0.0415, 0.0546, 0.5558], ["O", 0.2651, 0.5583, 0.2491], ["Sc", 0.6346, 0.6243, 0.2267], ["Sc", 0.5882, 0.6604, 0.9555], ["Sc", 0.2914, 0.394, 0.3151], ["Ca", 0.6384, 0.7235, 0.5177], ["Sc", 0.0606, 0.7653, 0.5344], ["O", 0.3702, 0.4998, 0.4703], ["O", 0.5467, 0.0318, 0.9078], ["O", 0.2078, 0.2789, 0.9197], ["O", 0.0054, 0.5177, 0.1113], ["Sc", 0.8004, 0.266, 0.6672], ["O", 0.316, 0.8104, 0.7837], ["O", 0.6628, 0.3116, 0.7751], ["Sc", 0.4256, 0.8871, 0.9021], ["Sc", 0.9303, 0.8388, 0.7822], ["O", 0.7323, 0.9658, 0.144], ["O", 0.4553, 0.3295, 0.3328], ["O", 0.1901, 0.3006, 0.188], ["Sc", 0.2256, 0.9692, 0.7423], ["Sc", 0.8533, 0.6073, 0.0367], ["O", 0.9516, 0.4473, 0.3647], ["Sc", 0.0685, 0.1581, 0.1935], ["O", 0.2634, 0.3428, 0.692], ["O", 0.5278, 0.5412, 0.0897], ["Sc", 0.9581, 0.5277, 0.7302], ["O", 0.7485, 0.8343, 0.6799], ["O", 0.4585, 0.6981, 0.2571], ["O", 0.2649, 0.5184, 0.9829], ["O", 0.2797, 0.5724, 0.7257], ["Sc", 0.9029, 0.391, 0.1933], ["Sc", 0.2175, 0.4834, 0.5765], ["O", 0.5574, 0.788, 0.8192], ["O", 0.9022, 0.1754, 0.5384], ["O", 0.4911, 0.9819, 0.1984], ["O", 0.6536, 0.5426, 0.3914], ["Sc", 0.7802, 0.181, 0.3835], ["O", 0.5642, 0.5567, 0.6159], ["Sc", 0.0985, 0.291, 0.7672], ["Sc", 0.5385, 0.4138, 0.48], ["O", 0.0523, 0.4576, 0.8591], ["O", 0.3238, 0.8524, 0.3619], ["O", 0.9198, 0.753, 0.1788], ["O", 0.7108, 0.7226, 0.07], ["O", 0.203, 0.3286, 0.4583], ["Sc", 0.8886, 0.15, 0.9609], ["O", 0.1876, 0.9226, 0.5634], ["Sc", 0.3627, 0.6089, 0.1061], ["Ca", 0.0889, 0.6605, 0.2437], ["O", 0.9277, 0.7351, 0.9314], ["Sc", 0.5339, 0.1841, 0.7406], ["O", 0.7604, 0.4862, 0.1547], ["Sc", 0.1929, 0.9732, 0.3602], ["O", 0.8081, 0.4703, 0.6513], ["O", 0.0904, 0.9029, 0.8486], ["O", 0.9884, 0.0234, 0.0718], ["O", 0.4325, 0.7532, 0.549], ["Sc", 0.4123, 0.9358, 0.5221], ["O", 0.2135, 0.7784, 0.0966], ["O", 0.4923, 0.5399, 0.8425], ["Sc", 0.3137, 0.205, 0.5729], ["O", 0.3917, 0.0518, 0.6745], ["O", 0.5906, 0.9376, 0.4893], ["O", 0.4803, 0.2734, 0.5932], ["O", 0.0548, 0.8496, 0.3684], ["Sc", 0.0248, 0.3007, 0.4454], ["O", 0.9196, 0.2319, 0.2882], ["O", 0.7341, 0.2058, 0.0242], ["Ca", 0.6117, 0.3683, 0.0162], ["O", 0.0386, 0.4064, 0.6151], ["O", 0.7239, 0.3248, 0.4836], ["Sc", 0.3749, 0.8514, 0.1886], ["O", 0.7365, 0.5487, 0.8999], ["O", 0.9463, 0.9189, 0.6099], ["O", 0.0241, 0.6916, 0.7038], ["Sc", 0.1447, 0.9344, 0.0292], ["O", 0.15, 0.1349, 0.6737], ["Sc", 0.3389, 0.4293, 0.8361], ["Sc", 0.6423, 0.9448, 0.3059], ["O", 0.288, 0.0125, 0.934]]}, "structure_after_r2scan": {"lattice_angstrom": [[11.259, -0.181, -0.147], [-0.181, 10.953, -0.026], [-0.147, -0.026, 11.125]], "sites_fractional": [["O", 0.4375, 0.7667, 0.0291], ["O", 0.6905, 0.0896, 0.687], ["Ca", 0.1711, 0.6798, 0.8648], ["O", 0.4367, 0.2768, 0.882], ["O", 0.1731, 0.6383, 0.472], ["Sc", 0.1205, 0.4042, 0.0241], ["O", 0.8098, 0.9857, 0.3908], ["Sc", 0.3449, 0.6681, 0.4034], ["O", 0.3524, 0.088, 0.4246], ["Sc", 0.8504, 0.8736, 0.058], ["O", 0.6379, 0.1377, 0.2896], ["Sc", 0.3297, 0.1929, 0.0049], ["O", 0.829, 0.9676, 0.8912], ["Sc", 0.8128, 0.5006, 0.4643], ["O", 0.2119, 0.0214, 0.1849], ["Sc", 0.7664, 0.9752, 0.5682], ["O", 0.892, 0.6784, 0.4695], ["Sc", 0.6533, 0.4893, 0.7554], ["Sc", 0.4635, 0.1563, 0.2851], ["O", 0.9907, 0.2707, 0.0657], ["O", 0.9224, 0.228, 0.7969], ["O", 0.092, 0.1191, 0.3886], ["Sc", 0.4332, 0.6727, 0.7121], ["Sc", 0.6743, 0.9407, 0.8058], ["Sc", 0.6189, 0.0928, 0.0799], ["Sc", 0.8766, 0.811, 0.3431], ["O", 0.699, 0.7695, 0.3238], ["O", 0.4784, 0.2093, 0.11], ["Sc", 0.0388, 0.0485, 0.5486], ["O", 0.2622, 0.5545, 0.2476], ["Sc", 0.6332, 0.6187, 0.2283], ["Sc", 0.5837, 0.6625, 0.9593], ["Sc", 0.2945, 0.3885, 0.311], ["Ca", 0.6359, 0.7225, 0.5166], ["Sc", 0.0627, 0.7617, 0.5354], ["O", 0.371, 0.4991, 0.4697], ["O", 0.5563, 0.0376, 0.9043], ["O", 0.2002, 0.2803, 0.9125], ["O", 0.0012, 0.5152, 0.1102], ["Sc", 0.7918, 0.262, 0.668], ["O", 0.3191, 0.8155, 0.7831], ["O", 0.6611, 0.3119, 0.7824], ["Sc", 0.4282, 0.8949, 0.9047], ["Sc", 0.932, 0.8401, 0.7832], ["O", 0.7313, 0.9685, 0.1392], ["O", 0.4561, 0.3278, 0.3382], ["O", 0.215, 0.2868, 0.1658], ["Sc", 0.2272, 0.9715, 0.74], ["Sc", 0.8488, 0.611, 0.0427], ["O", 0.9441, 0.4421, 0.3622], ["Sc", 0.0712, 0.1543, 0.1924], ["O", 0.2616, 0.3424, 0.6873], ["O", 0.5228, 0.5388, 0.0914], ["Sc", 0.963, 0.5249, 0.7231], ["O", 0.7431, 0.8357, 0.6779], ["O", 0.4581, 0.6999, 0.2589], ["O", 0.2658, 0.5188, 0.9789], ["O", 0.281, 0.5744, 0.7233], ["Sc", 0.8969, 0.3845, 0.1876], ["Sc", 0.2193, 0.4839, 0.5716], ["O", 0.5563, 0.7915, 0.824], ["O", 0.9013, 0.1711, 0.5404], ["O", 0.4927, 0.981, 0.1964], ["O", 0.6519, 0.5395, 0.3953], ["Sc", 0.785, 0.1783, 0.3817], ["O", 0.564, 0.5605, 0.6189], ["Sc", 0.0965, 0.2879, 0.7611], ["Sc", 0.5362, 0.4144, 0.4857], ["O", 0.0547, 0.4607, 0.856], ["O", 0.3224, 0.8514, 0.3615], ["O", 0.9191, 0.7533, 0.1795], ["O", 0.7082, 0.7232, 0.0757], ["O", 0.1995, 0.3297, 0.4496], ["Sc", 0.8878, 0.1525, 0.9597], ["O", 0.185, 0.9207, 0.5638], ["Sc", 0.3625, 0.6072, 0.1071], ["Ca", 0.089, 0.6611, 0.2426], ["O", 0.9184, 0.7403, 0.933], ["Sc", 0.5282, 0.1844, 0.754], ["O", 0.7574, 0.4858, 0.1597], ["Sc", 0.1959, 0.9738, 0.3615], ["O", 0.8056, 0.4713, 0.6545], ["O", 0.0941, 0.9048, 0.8474], ["O", 0.992, 0.0219, 0.0717], ["O", 0.4339, 0.7549, 0.5496], ["Sc", 0.4178, 0.9378, 0.521], ["O", 0.2115, 0.7759, 0.0944], ["O", 0.4923, 0.5385, 0.8408], ["Sc", 0.314, 0.2052, 0.5725], ["O", 0.3905, 0.0534, 0.6746], ["O", 0.5915, 0.9406, 0.4819], ["O", 0.4782, 0.277, 0.6019], ["O", 0.0545, 0.8499, 0.3707], ["Sc", 0.0229, 0.3002, 0.445], ["O", 0.923, 0.2257, 0.2848], ["O", 0.7418, 0.2152, 0.0304], ["Ca", 0.6114, 0.3721, 0.0115], ["O", 0.0397, 0.4063, 0.6094], ["O", 0.7251, 0.3184, 0.487], ["Sc", 0.3713, 0.8521, 0.188], ["O", 0.7272, 0.549, 0.9097], ["O", 0.9429, 0.9133, 0.6075], ["O", 0.0264, 0.694, 0.7065], ["Sc", 0.146, 0.933, 0.028], ["O", 0.1476, 0.1328, 0.6695], ["Sc", 0.338, 0.4277, 0.8348], ["Sc", 0.6447, 0.9395, 0.2997], ["O", 0.2937, 0.0175, 0.9438]]}, "run_times": ["r²SCAN and HSE06 on the channel's crystal in our DFT code (8 atoms): 8 s on 16 vCPUs (Intel Xeon).", "melt and quench of the insulator on the channel with PET-MAD, 10 runs (278 atoms): 861 to 1,828 s each on 16 vCPUs (AMD EPYC, Intel Xeon).", "r²SCAN relaxation of the stack in our DFT code, 10 runs (374 atoms): 223 to 582 s each on 16 vCPUs (Intel Xeon).", "melt, quench and vibrations of the glass with PET-MAD, on its energy's gradient, 6 runs (108 atoms): 3,145 to 6,518 s each on 4 vCPUs (AMD EPYC).", "r²SCAN relaxation of the glass in our DFT code, 6 runs (108 atoms): 77 to 202 s each on 16 vCPUs (AMD EPYC, Intel Xeon).", "levels of the glass in our DFT code, once with HSE06 and twice with dielectric-dependent PBE0, 6 runs (108 atoms): 229 to 616 s each on 16 vCPUs (AMD EPYC)."]}